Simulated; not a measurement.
{"formula": "Sc3PtSi3", "space_group": "Pnma", "property": "dilute substitutional solute", "of": {"solute": "P"}, "method": {"name": "r²SCAN supercell, relaxed in a fixed cell and corrected for its strain", "program": "dft", "known_error": "In pure non-magnetic metals, plain r²SCAN missed 22 measured heats of solution by 0.13 eV on average and up to 0.5, 32 changes of volume by 0.6 Å³ and up to 3.8, with transition metals' the worst, and 18 bindings with a vacancy by 0.07 eV and up to 0.2, and all three heats at saturation were 0.3 to 0.7 eV too high; no compound was checked."}, "notes": ["One atom of P took the place of one of Si or Sc or Pt in a supercell of 84 atoms that repeats every 10.2 Å, and the atoms were relaxed in the fixed cell. Each of seven unlike sites was calculated.", "An element's sites are numbered in the order in which the structure lists them.", "The values leave out spin–orbit coupling."], "caution": "The crystal's structure or ground state is in some doubt; see the notes after the results.", "values": {"replaces": "Si", "site": ["Si", "4c", 0.0428, 0.25, 0.6892], "heat_of_solution_from_its_element_eV": -1.93, "chemical_potential_of_the_replaced_atom_for_that_heat_from_its_element_eV": -1.2, "heat_of_solution_at_saturation_eV": 0.86, "change_of_volume_Å3_per_solute_atom": -2.4}, "structure": {"cell": {"a": 11.692, "b": 4.034, "c": 10.21}, "sites": [["Sc", "4c", 0.0213, 0.25, 0.1238], ["Sc", "4c", 0.0992, 0.25, 0.4198], ["Sc", "4c", 0.3009, 0.25, 0.1581], ["Pt", "4c", 0.1787, 0.25, 0.8864], ["Si", "4c", 0.0428, 0.25, 0.6892], ["Si", "4c", 0.3246, 0.25, 0.5162], ["Si", "4c", 0.3441, 0.25, 0.7468]], "relaxed_in": "r²SCAN", "starting_structure": "a calculated one from the Materials Project"}, "ground_state": {"method": "r²SCAN", "program": "dft", "energy_above_hull_meV_per_atom": 0, "magnetic_order": "none"}, "notes_on_the_results": {"notes": ["Its heat of solution on Si1 is −1.93 eV, counted from black P (space group Cmce; measured enthalpies usually start from red P or else from white P, which lies higher), so dissolving it gives off heat. That is for the growth of the host that favours the solute most, with a chemical potential, counted from the element at 0 K, of −1.20 eV for Si, in equilibrium with solid ScPt from OQMD and solid Sc₅Si₃ from the Materials Project. The heat would be −1.73 eV on Si2, −1.66 eV on Si3, 0.15 eV on Sc2, 0.95 eV on Sc3, 0.98 eV on Pt and 1.92 eV on Sc1, in the growth that favours each. So those differences needn't be site preferences. The P prefers the site of Si1 to that of Pt by 3.03 eV where the host is grown poorest in Si, the site of Si1 to that of Sc2 by 0.88 eV where it is poorest in Sc, and the site of Si1 to that of Sc2 by 0.89 eV where it is poorest in Pt. At saturation the heat on Si1 is 0.86 eV, with chemical potentials, counted from the elements at 0 K, of −1.92 eV for P and −0.33 eV for Si, in equilibrium with solid Sc₂PtSi₂ from OQMD and solid ScP from the Materials Project. That heat depends on how stable solid Sc₂PtSi₂ really is, for which only a predicted structure was used. The higher the heat at saturation, the less dissolves.", "With the P on Si1, relaxing moves the nearest atoms: 1 Si by 0.03 Å outwards; 1 Pt by 0.11 Å outwards; 7 Sc by 0.03 Å inwards on average. The P ends 0.11 Å off the site, and as nearest neighbours has 1 Si at 2.41 Å, 7 Sc at 2.72 to 2.89 Å and 1 Pt at 2.78 Å. By the cell's stress and the host's bulk modulus, each atom of P would shrink the crystal by 2.4 Å³, or 14% of a mean atom's volume. This state has no moments, and no run started with one on the solute.", "On Si2 the P would change the volume by −2.6 Å³, and has 1 Si at 2.34 Å, 2 Pt at 2.44 Å and 2 Sc at 2.68 to 2.81 Å. On Si3 it would change the volume by −2.7 Å³, and has 2 Si at 2.35 to 2.43 Å, 1 Pt at 2.42 Å and 6 Sc at 2.74 to 2.82 Å. On Sc2 it would change the volume by +2.3 Å³, ends 1.09 Å off the site, and has 1 Si at 2.21 Å. On Sc3 it would change the volume by +2.8 Å³, ends 1.23 Å off the site, and has 2 Si at 2.28 Å and 1 Sc at 2.56 Å. On Pt it would change the volume by +2.2 Å³, ends 0.74 Å off the site, and has 4 Si at 2.29 to 2.68 Å and 2 Sc at 2.64 Å.", "No site between the atoms was calculated. Each cell was relaxed again after the P had been pushed 0.3 Å off its place, so that no symmetry could hold it. That gained no more than 0.02 eV. A lower form may still have been missed. Zero-point motion and the entropy of vibrations are left out.", "The remaining notes are on the crystal's structure and ground state.", "Learned potentials relaxed some other structures of this formula and put them higher, and DFT didn't calculate them, so one may still be lower."]}, "run_times": {"this_property": ["Choice of a supercell: 3 s on 16 vCPUs (AMD EPYC).", "r²SCAN single point (28 atoms, 360 k-points): 95 s on 4 vCPUs (Intel Xeon 6975P-C).", "r²SCAN single point, 16 runs: from 24 s (28 atoms, 360 k-points) to 25 min (84 atoms, 120 k-points, spin-polarised) on 16 vCPUs, summing to 2.3 h.", "r²SCAN relaxation in a fixed cell, 23 runs (84 atoms, 3×3×3 k-mesh): from 61 s (4 steps) to 11 min (spin-polarised, 4 steps) on 16 vCPUs, summing to 80 min.", "Together these used 59 vCPU-hours.", "Its runs, timed or not, include those on the perfect crystal, but not any shared ones behind its elements' energies and its competing phases."]}}